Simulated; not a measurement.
{"material": "amorphous In₃₅Zn₂₇Sn₂₆Hf₁₂ oxide", "family": "amorphous oxide semiconductors", "design": {"base": "In", "second": "Zn", "second_percent": 27, "third": "Hf", "third_percent": 12, "fourth": "Sn", "fourth_percent": 26}, "nominal_atomic_percent": {"Hf": 4.7, "In": 13.7, "O": 60.86, "Sn": 10.18, "Zn": 10.57}, "method": "The learned potential PET-MAD-S 1.6 cooled 6 melts of about 102 atoms (starting temperature 3600 to 4200 K) at 80 to 91 K/ps, with its pressure corrected to DFT's, to 45% of their starting temperature, and then to 300 K in a few ps. r²SCAN+rVV10 then relaxed each glass's atoms and volume at 0 K. Springs kept the hot anions from pairing. So fast a quench leaves more disorder than a real glass has, and the composition may really crystallise or unmix. VASP then calculated the cells in r²SCAN+rVV10 at one k-point, without spin. A cell counts as relaxed if no force is over 0.15 eV/Å. A learned potential proposes how the ions follow a strain or a field, and directions in which it slides are pinned. That can leave one cell's modulus a fifth too high. The moduli are Voigt's averages, an upper bound. Neighbours are counted within 1.32 times the cation's usual distance to its three nearest anions, and their means are over the cations. The mean bond length averages each kind of bond's median. The formation energy is from the elements' crystals and molecules, whose runs had their own cutoff and k-meshes, with no correction. The electrons' responses are plain r²SCAN's. ε∞ is from our DFT code, by perturbation theory on a 3×3×3 mesh, with the cells as VASP had relaxed them. The ions' part of κ is VASP's, with Born charges from a finite field at one k-point. The spectrum is VASP's, of independent electrons on a 3×3×3 mesh, with the empty bands raised by HSE06's shift. Tauc's line is fitted where α is 30,000 to 200,000 per cm, and no gap is given where it ends well below the cells' lowest transitions. The index is at 633 nm, from our DFT code's ε∞, with that spectrum's dispersion.", "check_against_measurements": {"summary": "Against measurements on dense films and bulk glasses of oxides and oxynitrides, this method's mean error, and its root-mean-square error in a change, were: density 1% low and 5% (45 cases); Young's modulus 18% low and 21% (29 cases); index 1% high and 3% (34 cases); dielectric constant κ 3% low and 37% (76 cases); Tauc gap 13% low and 23% (31 cases, and 1 with no value). Over amorphous materials of all sorts, they were 1% high and 2% for 50 bond lengths, and 1% high and 13% for 53 coordination numbers. No formation energy or thermal conductivity was compared. Those cases had ε∞ from VASP's finite field at one k-point, so the index and κ with our DFT code's ε∞ haven't been compared with measurements.", "properties": {"density": {"bar": "met", "least_change_taken_as_resolved": "12%"}, "Young's modulus": {"bar": "missed, with an error in a change of 21% (23% among films), against a bar of 11% and 64% for predicting no change", "least_change_taken_as_resolved": "26%"}, "refractive index": {"bar": "missed, with an error in a change of 4.1% among films, against a bar of 3.5% and 19% for predicting no change", "least_change_taken_as_resolved": "7%"}, "dielectric constant κ": {"bar": "missed, with an error in a change of 37% (45% among films), against a bar of 15% and 90% for predicting no change", "least_change_taken_as_resolved": "57%"}, "mean bond length": {"bar": "missed, with an error in a change of 2.7% among films, against a bar of 2% and 22% for predicting no change", "least_change_taken_as_resolved": "4%"}, "mean coordination number": {"bar": "missed, with an error in a change of 13% (15% among films), against a bar of 10% and 69% for predicting no change", "least_change_taken_as_resolved": "17%"}}}, "density_g_per_cm3": {"mean": 6.937, "standard_error": 0.056, "cells": 6}, "youngs_modulus_gpa": {"mean": 111.784, "standard_error": 4.573, "cells": 6}, "refractive_index": {"mean": 2.137, "standard_error": 0.01, "cells": 4}, "static_dielectric_constant": {"mean": 16.432, "standard_error": 1.36, "cells": 4}, "mean_coordination": {"mean": 5.464, "standard_error": 0.036, "cells": 6}, "mean_bond_length_angstrom": {"mean": 2.091, "standard_error": 0.002, "cells": 6}, "formation_energy_ev_per_atom": {"mean": -1.997, "standard_error": 0.008, "cells": 6}, "reuss_lower_bound_on_youngs_modulus_gpa": 97.627, "neighbours": {"Hf": {"O": {"number": 6.276, "median_distance_angstrom": 2.105}}, "In": {"O": {"number": 5.655, "median_distance_angstrom": 2.154}}, "O": {"Hf": {"number": 0.489, "median_distance_angstrom": 2.105}, "In": {"number": 1.277, "median_distance_angstrom": 2.154}, "Sn": {"number": 0.97, "median_distance_angstrom": 2.068}, "Zn": {"number": 0.774, "median_distance_angstrom": 2.009}}, "Sn": {"O": {"number": 5.823, "median_distance_angstrom": 2.068}}, "Zn": {"O": {"number": 4.5, "median_distance_angstrom": 2.009}}}, "notes_on_the_results": {"remarks": ["HSE06's highest filled and lowest empty levels at Γ, which may be a defect's, lie 2.38, 2.61, 2.56, 2.24 eV apart in the cells. It puts the six levels on each side of the gap 1.15 eV further apart, on average, than r²SCAN does.", "No Tauc gap is given, since the fitted line ends below the cells' lowest transitions.", "The cells' own indices are 2.107, 2.149, 2.147, 2.144, and those cells' mean density is 6.983 g/cm³."]}, "run_times": ["r²SCAN response to a field in our DFT code, 4 runs (100 to 102 atoms): 33 to 39 s each on one H100."]}